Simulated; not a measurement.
{"formula": "Ta3WMo2", "space_group": "P4/mmm", "property": "orbital make-up of the electronic states", "method": {"name": "r²SCAN, with Löwdin's projections of the states", "program": "our DFT code", "known_error": "In our tests on 61 crystals, our DFT code and VASP agreed within 0.05 eV on a centre and 1 point on a share nine times in ten, but another choice of orbitals often changes a share by 10 to 60% of itself, and typically moves a centre by 0.1 eV, or by 0.3 for an early metal's d and 0.7 for a metal's p."}, "notes": ["Our DFT code projects the states on free atoms' orbitals, made orthogonal by Löwdin's method, and our own script averages over energy, so counts and shares are approximate.", "A shell's centre is the mean energy of the middle 80% of its filled states, over all its element's atoms, and its marks are the means around their 10% and 90% points. Its count includes its share of the bonds, so a formally empty shell has one too.", "Energies are from the Fermi level, and states are counted down to −17 eV. A shell may have gaps between its marks, so its centre is a mean and needn't be a level. Weight in a distant band can pull a mark far out, and the centre too.", "Densities of states are of both spins, and are converged to about 5%, except beside narrow peaks and in dips. Those at the Fermi level are averaged over about 0.1 eV, so beside a steep edge they take in its tail.", "The rest of the states lies in shells that aren't named, such as most elements' outer s, or in no orbital, as between the atoms. Most metals' empty p shells aren't projected on, so their neighbours' counts and shares take in part of that weight.", "These states are calculated without spin–orbit coupling, which would split Ta 5d and W 5d."], "values": {"filled_shells": {"Ta 5d": {"electrons_per_atom": 3.9, "centre_eV": -2.05, "lower_mark_eV": -4.1, "upper_mark_eV": -0.5}, "W 5d": {"electrons_per_atom": 5.0, "centre_eV": -2.05, "lower_mark_eV": -4.1, "upper_mark_eV": -0.5}, "Mo 4d": {"electrons_per_atom": 5.3, "centre_eV": -1.93, "lower_mark_eV": -3.9, "upper_mark_eV": -0.5}}, "states_at_the_fermi_level_per_eV_per_atom": 0.65, "mean_states_per_eV_per_atom_in_ranges_from_the_fermi_level": {"−1.5 to 0 eV": 1.3, "−0.3 to 0 eV": 0.97, "0 to 0.3 eV": 0.51, "0 to 1.5 eV": 0.39}, "shares_at_the_fermi_level_percent": {"Mo 4d": 34, "Ta 5d": 32, "W 5d": 17, "the rest": 17}, "states_at_the_fermi_level_per_eV_per_atom_of_its_element": {"Ta 5d": 0.42, "W 5d": 0.68, "Mo 4d": 0.66}}, "structure": {"cell": {"a": 3.219, "c": 9.664}, "sites": [["Ta", "1a", 0, 0, 0], ["Ta", "2g", 0, 0, 0.3322], ["W", "1d", 0.5, 0.5, 0.5], ["Mo", "2h", 0.5, 0.5, 0.1665]], "relaxed_in": "r²SCAN", "starting_structure": "a calculated one from the Alexandria database"}, "ground_state": {"method": "r²SCAN", "program": "our DFT code", "energy_above_hull_meV_per_atom": 5, "magnetic_order": "none"}, "notes_on_the_results": {"notes": ["Within 1.5 eV of the Fermi level the density of states, per eV and atom and averaged over about 0.1 eV, is highest (1.75) at −0.70 eV. It stays above half of that from −2.33 to −0.08 eV, which reaches beyond those 1.5 eV. Within 1.5 eV of the Fermi level it is lowest (0.21) at +1.35 eV."]}, "run_times": {"this_property": ["Our DFT code, r²SCAN single point with density of states (6 atoms, 484 k-points, 2,800-point k-mesh for the density of states): 32 s on 4 vCPUs (AMD EPYC)."]}}